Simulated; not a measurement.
{"formula": "VRuRhAl", "space_group": "F-43m", "property": "optical response and colour of a metal", "method": {"name": "r²SCAN", "program": "dft", "known_error": "In our tests on 21 metals, its reflectance near 633 nm missed the measured one by 4 percentage points in the median, but by 19 to 28 in copper, TiN and AuAl₂, and in an earlier test by 38 in VN."}, "notes": ["The spectrum is that of independent particles, without local fields or spin–orbit coupling. The free electrons' damping isn't calculated, but taken as 0.1 eV. The transitions between bands are smeared by 0.1 eV, and their lifetimes, which would smooth peaks and dips, are left out.", "A reflectance is a flat surface's at normal incidence, and the colour is that of its mirror reflection in daylight. They and ε are means over polarisations. The film is free-standing and has that mean ε, and the sunlight is AM1.5G. The sphere is far smaller than the wavelength, and a value for a range is a mean over photon energy. The dip is the lowest clear local minimum from 390 to 750 nm, and its place is only rough.", "These are the figures of the magnetic order that is given, and can change much with that order. The plasma energy and colour can be far off if the moments are false.", "The lowest plasmon is taken as the first energy at which ε₁ rises through zero with an ε₂ under 2, or under 5 if that zero is sharp. The strongest peak of energy loss can lie far higher. Over 8 eV ε₁ often grazes zero, so the plasmon can be many eV wide, and another zero could have counted. Its energy hasn't been tested against measurement.", "The remaining notes are on the crystal's structure and ground state.", "r²SCAN can give a metal moments that are too large, or that the real one lacks, and can choose the wrong order."], "values": {"unscreened_plasma_energy_of_free_electrons_eV": 1.94, "lowest_plasmon_eV": 18.42, "interband_onset_eV": null, "reflectance_percent": {"450 nm": 55, "550 nm": 56, "633 nm": 58, "650 nm": 58}, "permittivity_at_633_nm": {"ε1": 14, "ε2": 34}, "dip_in_reflectance": {"wavelength_nm": 430, "reflectance_percent": 53}, "interband_ε2": {"0.5 eV": 46, "0.75 eV": 23, "1 eV": 25, "1.25 eV": 27, "1.5 eV": 29, "2 eV": 33, "3 eV": 27, "5 eV": 9.2}, "colour_CIELAB": {"L*": 80, "a*": 1, "b*": 1, "C*": 2}, "sunlight_absorbed_by_an_opaque_piece_percent": 44, "daylight_through_a_10_nm_film_percent": 14, "absorption_of_a_small_sphere_in_water_um2_per_um3": {"400 to 700 nm": 8.0, "700 to 1350 nm": 2.6}, "mean_interband_ε2_from_800_to_2500_nm": 28}, "structure": {"cell": {"a": 5.982}, "sites": [["V", "4a", 0, 0, 0], ["Ru", "4c", 0.25, 0.25, 0.25], ["Rh", "4d", 0.75, 0.75, 0.75], ["Al", "4b", 0.5, 0.5, 0.5]], "relaxed_in": "r²SCAN", "starting_structure": "a calculated one from the Alexandria database"}, "ground_state": {"method": "r²SCAN", "program": "dft", "energy_above_hull_meV_per_atom": 58, "magnetic_order": "ferromagnetic"}, "notes_on_the_results": {"notes": ["The mean ε₁ first rises through zero at 0.28 eV, but with an ε₂ of 69 that is too damped to count as a plasmon. The lowest zero that is sharp, or has little loss, is the plasmon at 18.42 eV.", "Up to 8 eV, the mean ε₂ of the transitions between bands has a local peak of 34 at 1.9 eV. It is already over 1 at 0.3 eV, the lowest energy that is looked at, so no onset is given. A clear window, in which it stays under 1 just above the plasmon, is looked for only where the plasmon lies under 5 eV.", "The absorption of a small sphere of it in water has no strong, clear peak between 0.5 and 5 eV, but rises to 56 μm² per μm³ by 5 eV. The sphere's plasmon needs ε₁ near −3.5 and a small ε₂."]}, "run_times": {"this_property": ["r²SCAN single point with independent-particle optics (4 atoms, 16×16×16 k-mesh, 59 bands, k·p interpolation between the k-points, spin-polarised): 83 s on 4 vCPUs (AMD EPYC)."]}}